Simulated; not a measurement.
{"formula": "Sr2AcNpN4", "space_group": "P2/m", "property": "Bader charges", "method": {"name": "r²SCAN, with Bader's analysis of the density", "program": "our DFT code", "known_error": "In our tests on over 100 crystals, our DFT code's and VASP's mean charges of an element differed by 0.01 e in the median, and by about 0.3 e at most, in perchlorates, where our DFT code's match a calculation with all the electrons."}, "notes": ["Sites are numbered by element in the order of the structure's list, and are given only where an element's atoms differ by 0.05 e or more.", "A Bader charge is not an oxidation state: in a salt it's usually smaller, and in an alloy it also counts how the atoms share the space.", "Our own script averages the atoms' charges, and gives any maximum of the density on a bond between two like atoms of a non-metal or metalloid to those atoms.", "The values leave out spin–orbit coupling.", "The remaining notes are on the crystal's structure and ground state.", "A partly filled 5f shell has several states in r²SCAN, and a calculation can end in one that is up to 0.1 eV per atom above the lowest, with another gap and another ranking of the magnetic orders.", "The ground state's moments on neptunium are the spins alone, without the orbital moments that spin–orbit coupling brings. The real moments on neptunium, and their order, may be quite different, or they may vanish.", "r²SCAN puts the filled 5f levels of neptunium too high and the empty ones too low, so the real gap may be much wider than r²SCAN's.", "The ground state's two gaps alone don't show whether spin–orbit coupling has inverted the bands.", "With spin–orbit coupling a gap in r²SCAN is usually too narrow, unless the bands are inverted, so it needn't be nearer the real one than the gap without.", "r²SCAN can choose the wrong magnetic order, or give one to a crystal that really has none."], "structure": {"cell": {"a": 6.384, "b": 3.733, "c": 6.463, "beta": 109.69}, "sites": [["Sr", "1a", 0, 0, 0], ["Sr", "1f", 0, 0.5, 0.5], ["Ac", "1e", 0.5, 0.5, 0], ["Np", "1g", 0.5, 0, 0.5], ["N", "2m", 0.3036, 0, 0.7059], ["N", "2n", 0.2761, 0.5, 0.2693]], "relaxed_in": "r²SCAN", "starting_structure": "a calculated one from the Alexandria database"}, "values": {"mean_charges_e": {"Sr": 1.43, "Ac": 1.94, "Np": 2.18, "N": -1.75}, "charges_of_unlike_sites_e": {"N1": -1.69, "N2": -1.81}, "mean_basin_volumes_Å3": {"Sr": 18.1, "Ac": 22.4, "Np": 17.2, "N": 17.3}}, "ground_state": {"method": "r²SCAN", "program": "our DFT code", "energy_above_hull_meV_per_atom": 55, "magnetic_order": "antiferromagnetic"}, "run_times": {"this_property": ["Our DFT code, r²SCAN single point with Bader charges (16 atoms, 144 k-points, spin-polarised): 46 s on 16 vCPUs (Intel Xeon)."]}}